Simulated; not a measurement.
{"title": "BH₃(g) → BH₂* + H*, at the two atoms of one dimer (bare Si and bare Si) on Si(001)-2×1, with one As atom in the nearest like top site that isn't bonded to the site", "sort": "dissociative adsorption", "process": "epitaxy on Si from the vapour, or its doping, pretreatment or contamination", "equation": "BH₃(g) → BH₂* + H*", "surface": "Si(001)-2×1, with one As atom in the nearest like top site that isn't bonded to the site: rows of dimers, eight to a cell. It is clean. The site is the two atoms of one dimer (Si and Si), which are bare. In the equation, * marks a group on the surface.", "molecules": ["borane"], "series": [{"series": "dissociative adsorption, as a guest atom changes (reaction: BH₃(g) → BH₂* + H*; crystal: Si; face: (001)-2×1; cover of the other sites: none; at the two atoms of one dimer (bare Si and bare Si))", "what_changes": "a guest atom", "here": "with one As atom in the nearest like top site that isn't bonded to the site"}, {"series": "dissociative adsorption, as the reaction changes (crystal: Si; face: (001)-2×1; cover of the other sites: none; a guest atom: with one As atom in the nearest like top site that isn't bonded to the site; at the two atoms of one dimer (bare Si and bare Si))", "what_changes": "the reaction", "here": "BH₃(g) → BH₂* + H*"}], "method": {"slab": "The slab has 7 atomic layers, and was built at the bulk's r²SCAN+rVV10 lattice constants. Its lowest two layers are held, as is the underside's ending of H. The top's reconstruction and cover were chosen, and weren't tested against others. For this record DFT relaxed all but the 64 held atoms of the slab's 144 (Si₁₁₁AsH₃₂), in a periodic cell of 15.37 by 15.37 Å at 90° (2.36 nm²) that is 25 Å high.", "dft": "Plane-wave PAW DFT in our DFT code, with a cutoff of 510 eV (around which the plane waves fade out), the single k-point (0.25, 0.25), Gaussian smearing of 0.02 eV and a dipole correction. Each gas is one molecule in a box, at the same cutoff. Structures were converged on r²SCAN+rVV10's own forces, to 0.03 eV/Å unless a doubt says otherwise, by our optimiser, in which a learned potential only chooses the next point. Each energy is then a single point with a search for lower electronic states, magnetic ones included. The values in HSE06-D3(BJ), rev-vdW-DF2 and RPBE are such single points on r²SCAN+rVV10's structures, and not those methods' own minima or saddles. RPBE has no dispersion term, so can put a state that dispersion binds, as it does a large adsorbed molecule, far too high.", "search": "Paths were searched with the potential PET-MAD (PET-MAD-S 1.6, learned from r²SCAN without spin), with D3(BJ) added. From 2 choices of reacting atoms it relaxed 215 poses with the bonds half made, tried to climb from 27 of them to saddles, and drove the bonds from 20 other starts, and found 21 paths, repeats included. Some of those tries were on this slab with its other bare atoms of group IV capped by H, since the potential can let them catch the fragments. A saddle from there was only a first guess on the bare slab. 3 of the lowest paths were then tried in DFT. The record gives one that runs downhill from the gas if there is one, and otherwise the lowest, preferring those without side reactions. Each saddle has a negative curvature in DFT, and was followed down on both sides. A lower path, or another reaction altogether, may exist. Any barrier between the gas and the path's start wasn't searched for in DFT.", "zero_point_terms": "They are harmonic, from the vibrations of 10 atoms at and around the reacting bonds, with all the others held. Each is for r²SCAN+rVV10's own states, and needn't suit a method whose value is between others.", "warnings": "The optimiser's points go through the program's interface for dynamics, which can warn of a trajectory's energy whenever the search jumps to an unrelated structure. A real change of electronic state at a given structure shows against its single point, and is then listed as a doubt."}, "known_errors": ["This sort of step missed our check against measurements. Against 3 measured activation energies of hydrides' and HCl's sticking on Si(001) and Ge(001), with zero-point terms added and the lowest of our mechanisms for each, r²SCAN+rVV10 was off by 0.33 eV on average (98% of their mean size), and too low in each. On the same structures the error was 0.26 eV (77%) in HSE06-D3(BJ), 0.21 eV (62%) in rev-vdW-DF2, 0.19 eV (57%) in RPBE. An apparent activation energy of sticking is only a rough measure of the saddle's energy from the gas.", "In 94 random steps of this kind, a second search with two to four times the tries found a path more than 0.1 eV lower, or one with no barrier, in 6, where barriers averaged 1.0 eV. Six slower ones hadn't ended, and neither search can find a mechanism that wasn't among its routes.", "On our structures, mostly of non-metals, VASP's single points repeated 133 of r²SCAN+rVV10's barriers to 0.008 eV on average (1% of their mean size), and 159 reaction energies to 0.012 eV (1%). A finer k-mesh moved such values by under 0.01 eV on average (under 1%), and by 0.17 eV at most.", "Energies are electronic ones, extrapolated to no smearing, with no zero-point, thermal or entropy terms and no spin–orbit coupling. They hold for this slab and coverage, and the slab's size wasn't varied for this case."], "doubts": ["Some of these results are doubtful; see the notes after them."], "reacting_bonds": {"site_and_mechanism": "BH₂ goes to a surface Si atom and H to the other", "bonds_to_form": ["B145–Si11", "H146–Si12"], "bonds_to_break": ["B145–H146"]}, "outcome": "One saddle was found on the path.", "values": [{"quantity": "barrier", "definition": "The energy of the saddle less that of the path's start.", "eV": {"r²SCAN+rVV10": 0.07, "HSE06-D3(BJ)": 0.07, "rev-vdW-DF2": 0.06, "RPBE": 0.06}, "agreement": "The slab's 3 methods with dispersion span 0.01 eV.", "zero_point_term_to_add_eV": {"r²SCAN+rVV10": -0.04}}, {"quantity": "saddle's energy from the gas", "definition": "The energy of the saddle less that of the reactants apart. It's negative where the saddle lies below the gas's level.", "eV": {"r²SCAN+rVV10": -2.16, "HSE06-D3(BJ)": -2.12, "rev-vdW-DF2": -1.93, "RPBE": -1.62}, "agreement": "The slab's 3 methods with dispersion agree on the sign, and span 0.23 eV, or 11% of r²SCAN+rVV10's value. RPBE, without dispersion, has the same sign as r²SCAN+rVV10.", "zero_point_term_to_add_eV": {"r²SCAN+rVV10": 0.06}}, {"quantity": "reverse barrier", "definition": "The energy of the saddle less that of the path's end.", "eV": {"r²SCAN+rVV10": 0.04, "HSE06-D3(BJ)": 0.03, "rev-vdW-DF2": 0.05, "RPBE": 0.06}, "agreement": "The slab's 3 methods with dispersion span 0.02 eV.", "zero_point_term_to_add_eV": {"r²SCAN+rVV10": -0.01}}, {"quantity": "adsorption energy", "definition": "The energy of the path's start less that of the reactants apart. It's negative where the gas binds. In that state Si11–B145 formed already, though none of the step's bonds has parted. Only places near the reacting sites were searched.", "eV": {"r²SCAN+rVV10": -2.22, "HSE06-D3(BJ)": -2.19, "rev-vdW-DF2": -1.98, "RPBE": -1.68}, "agreement": "The slab's 3 methods with dispersion agree on the sign, and span 0.24 eV, or 11% of r²SCAN+rVV10's value. RPBE, without dispersion, has the same sign as r²SCAN+rVV10.", "zero_point_term_to_add_eV": {"r²SCAN+rVV10": 0.1}}, {"quantity": "reaction energy", "definition": "The energy of the path's end less that of the reactants apart. It's negative where the step releases energy. The product is the minimum in which this path ends, and may not be the lowest.", "eV": {"r²SCAN+rVV10": -2.2, "HSE06-D3(BJ)": -2.15, "rev-vdW-DF2": -1.98, "RPBE": -1.67}, "agreement": "The slab's 3 methods with dispersion agree on the sign, and span 0.22 eV, or 10% of r²SCAN+rVV10's value. RPBE, without dispersion, has the same sign as r²SCAN+rVV10.", "zero_point_term_to_add_eV": {"r²SCAN+rVV10": 0.07}}, {"quantity": "reaction energy to the lowest product found", "definition": "The same equation's energy, to the lowest product of a separate search over sites and conformers, which a learned potential proposed and DFT relaxed. No path to that product was calculated. This case's series take this value. Its route or site, before it relaxed: BH₂ goes to a surface Si atom and H to the other. In it Si11 is bonded to B145, Si12, Si23 and Si27; Si12 is bonded to H146, Si24, Si28 and Si11; B145 is bonded to H148, H147, Si11, Si27 and Si15; H146 is bonded to Si12.", "eV": {"r²SCAN+rVV10": -2.51, "HSE06-D3(BJ)": -2.41, "rev-vdW-DF2": -2.28, "RPBE": -1.9}, "agreement": "The slab's 3 methods with dispersion agree on the sign, and span 0.23 eV, or 9% of r²SCAN+rVV10's value. RPBE, without dispersion, has the same sign as r²SCAN+rVV10."}], "rate_constants": {"about": "log₁₀ of rates in s⁻¹ over one saddle at one site, by harmonic transition-state theory. Each takes its method's energies, and r²SCAN+rVV10's quantum vibrations of the atoms that the zero-point terms cover, with those under 50 cm⁻¹ raised to that. The spread is that of the methods with dispersion. It isn't the whole error, since tunnelling, other paths, anharmonic motion and the other atoms' entropy are left out. None is given where a barrier is too low for the theory, or from a molecule that the method binds by under 3kT. They haven't been checked against measurements, and aren't rates of growth or etching.", "tables": [{"of": "Backwards from the path's end over the saddle.", "rates": [{"celsius": 400, "log10_per_second": {"r²SCAN+rVV10": 12.2, "HSE06-D3(BJ)": null, "rev-vdW-DF2": 12.1, "RPBE": 12.1}}, {"celsius": 600, "log10_per_second": {"r²SCAN+rVV10": 12.3, "HSE06-D3(BJ)": null, "rev-vdW-DF2": 12.2, "RPBE": 12.2}}, {"celsius": 800, "log10_per_second": {"r²SCAN+rVV10": 12.3, "HSE06-D3(BJ)": null, "rev-vdW-DF2": 12.3, "RPBE": 12.3}}, {"celsius": 1000, "log10_per_second": {"r²SCAN+rVV10": 12.3, "HSE06-D3(BJ)": null, "rev-vdW-DF2": 12.3, "RPBE": 12.3}}]}]}, "notes": ["HSE06-D3(BJ)'s values are less sure, since the program warned of the surface before the step, the path's start, the saddle and the path's end (dispersion reference change)."], "states": {"about": "All of these are r²SCAN+rVV10's, unless a key names another method. An atom's number is its place in the cell, and a bonded neighbour is any atom within about 1.3 times the sum of the covalent radii, which at a saddle can be a mere contact. Energies count from the surface before the step, with any arriving gas far away. An imaginary wavenumber is from DFT's curvature along a direction that the optimiser's model gave, so its size is a lower limit. Stiff vibrations are the harmonic ones above 1300 cm⁻¹, of the atoms around the reacting bonds alone. Bader's charges are left out where their basins were doubtful, and on a slab with covalent bonds between like atoms, where their signs can mislead. Löwdin's are on another scale, and are too positive by the electrons that their orbitals miss, as their mean shows. Atoms' moments are Hirshfeld's. A slab's gap and edges are those of the whole thin slab at its k-points, surface states and underside included, so they aren't the material's own. Those points omit Γ, so they can overstate even the slab's gap, and serve only to compare states. Where a molecule has no bound empty level, its LUMO is a state of its box. The dipole is the whole cell's, and is positive where its positive end is on top.", "in_order": [{"state": "the surface before the step", "is": "a minimum", "bonded_neighbours_Å": {"Si11": "Si12 2.31, Si27 2.38, Si23 2.39", "Si12": "Si11 2.31, Si24 2.33, Si28 2.33"}, "loewdin_charges_e": {"Si11": -0.13, "Si12": 0.23, "mean of all atoms": 0.04}, "moments_muB": {"cell": 1.0, "Si8": 0.56}, "gap_eV": {"r²SCAN+rVV10": 0.6, "HSE06-D3(BJ)": 0.95}, "band_edges_from_the_vacuum_eV": {"r²SCAN+rVV10": {"highest_filled": -5.32, "lowest_empty": -4.72}, "HSE06-D3(BJ)": {"highest_filled": -5.47, "lowest_empty": -4.52}}, "dipole_e_Å": -0.33}, {"state": "the arriving gas", "is": "a molecule of BH₃", "lengths_Å": {"B145–H146": 1.19}, "stiff_vibrations_per_cm": [2560, 2691, 2692], "bonded_neighbours_Å": {"B145": "H147 1.19, H148 1.19, H146 1.19", "H146": "B145 1.19"}, "loewdin_charges_e": {"B145": 0.02, "H146": 0.06, "mean of all atoms": 0.05}, "homo_lumo_gap_eV": {"r²SCAN+rVV10": 6.27, "HSE06-D3(BJ)": 7.17}}, {"state": "the path's start", "is": "a minimum", "energy_eV": -2.22, "lengths_Å": {"B145–Si11": 2.04, "H146–Si12": 1.61, "B145–H146": 1.42}, "stiff_vibrations_per_cm": [1309, 1717, 2530, 2625], "bonded_neighbours_Å": {"Si11": "B145 2.04, Si27 2.35, Si23 2.36, Si12 2.36", "Si12": "H146 1.61, B145 2.27, Si24 2.34, Si28 2.34, Si11 2.36", "B145": "H147 1.20, H148 1.20, H146 1.42, Si11 2.04, Si12 2.27", "H146": "B145 1.42, Si12 1.61"}, "loewdin_charges_e": {"Si11": 0.15, "Si12": 0.31, "B145": -0.48, "H146": 0.1, "mean of all atoms": 0.04}, "moments_muB": {"cell": 1.0, "Si8": 0.58}, "gap_eV": {"r²SCAN+rVV10": 0.64, "HSE06-D3(BJ)": 1.01}, "dipole_e_Å": -0.37, "other_bonds_since_the_reactants": "Si12–B145 formed"}, {"state": "the saddle", "is": "a saddle", "energy_eV": -2.16, "lengths_Å": {"B145–Si11": 1.98, "H146–Si12": 1.53, "B145–H146": 1.89}, "angles_deg": {"H146–B145–Si11": 104, "B145–H146–Si12": 91}, "imaginary_wavenumber_per_cm": 299, "stiff_vibrations_per_cm": [2014, 2559, 2655], "bonded_neighbours_Å": {"Si11": "B145 1.98, Si27 2.35, Si23 2.36, Si12 2.42", "Si12": "H146 1.53, Si24 2.34, Si28 2.35, Si11 2.42, B145 2.44", "B145": "H147 1.19, H148 1.19, Si11 1.98, Si12 2.44", "H146": "Si12 1.53"}, "loewdin_charges_e": {"Si11": 0.18, "Si12": 0.23, "B145": -0.35, "H146": 0.03, "mean of all atoms": 0.04}, "moments_muB": {"cell": 1.0, "Si8": 0.58}, "gap_eV": {"r²SCAN+rVV10": 0.63, "HSE06-D3(BJ)": 1.01}, "dipole_e_Å": -0.34}, {"state": "the path's end", "is": "a minimum", "energy_eV": -2.2, "lengths_Å": {"B145–Si11": 1.94, "H146–Si12": 1.5, "B145–H146": 2.53}, "stiff_vibrations_per_cm": [2138, 2567, 2660], "bonded_neighbours_Å": {"Si11": "B145 1.94, Si27 2.36, Si23 2.36, Si12 2.48", "Si12": "H146 1.50, Si24 2.35, Si28 2.36, Si11 2.48", "B145": "H148 1.19, H147 1.19, Si11 1.94", "H146": "Si12 1.50"}, "loewdin_charges_e": {"Si11": 0.2, "Si12": 0.2, "B145": -0.28, "H146": -0.02, "mean of all atoms": 0.04}, "moments_muB": {"cell": 1.0, "Si8": 0.58}, "gap_eV": {"r²SCAN+rVV10": 0.63, "HSE06-D3(BJ)": 1.0}, "dipole_e_Å": -0.33}]}, "structures": {"about": "Positions in Å of the reacting groups and the atoms that hold them, with the vacuum along +z. The slab is periodic in its plane, so two bonded atoms may be printed a cell apart. The minima and saddles are r²SCAN+rVV10's.", "the path's start": "Si11 8.35 7.65 14.99; Si12 10.69 7.71 14.75; Si23 7.83 5.70 13.76; Si24 11.41 5.72 13.76; Si27 7.79 9.58 13.78; Si28 11.39 9.73 13.80; B145 9.49 7.66 16.67; H146 10.88 7.68 16.35; H147 9.48 8.68 17.28; H148 9.51 6.60 17.24", "the saddle": "Si11 8.36 7.65 14.98; Si12 10.78 7.71 14.87; Si23 7.83 5.70 13.76; Si24 11.40 5.74 13.76; Si27 7.79 9.59 13.77; Si28 11.39 9.71 13.80; B145 9.23 7.66 16.75; H146 11.08 7.68 16.36; H147 9.37 8.70 17.33; H148 9.39 6.62 17.31", "the path's end": "Si11 8.35 7.65 14.99; Si12 10.83 7.70 14.96; Si23 7.83 5.70 13.75; Si24 11.40 5.77 13.76; Si27 7.80 9.58 13.76; Si28 11.39 9.68 13.80; B145 8.90 7.68 16.85; H146 11.39 7.68 16.35; H147 9.10 8.72 17.39; H148 9.13 6.65 17.41"}, "notes_on_the_results": {"doubts": ["The program warned of the lowest product in HSE06-D3(BJ) (dispersion reference change)."]}, "run_times": ["relaxations with the learned potential PET-MAD and D3(BJ) (144 atoms): 76 s on 8 vCPUs (Intel Xeon).", "r²SCAN+rVV10 relaxation in our DFT code, with the learned potential PET-MAD choosing the steps, 11 runs (144 to 150 atoms): 257 to 1,955 s each on 16 vCPUs (AMD EPYC, Intel Xeon).", "r²SCAN+rVV10 single point in our DFT code, with a search for lower electronic states, 13 runs (144 to 148 atoms): 158 to 646 s each on 16 vCPUs (AMD EPYC, AMD EPYC 9755, Intel Xeon).", "search for the step's paths with the learned potential PET-MAD and D3(BJ), 2 runs (148 to 161 atoms): 1,572 to 2,789 s each on 16 vCPUs (AMD EPYC, Intel Xeon).", "r²SCAN+rVV10 relaxation of a molecule in our DFT code, with the learned potential PET-MAD choosing the steps (4 atoms): 18 s on 8 vCPUs (AMD EPYC).", "r²SCAN+rVV10 single point of a molecule in our DFT code, with a search for lower electronic states (4 atoms): 20 s on 8 vCPUs (AMD EPYC).", "r²SCAN+rVV10 search for saddles and their ends in our DFT code, with the learned potential PET-MAD choosing the steps (148 atoms): 1,860 s on 16 vCPUs (AMD EPYC).", "search for the lowest product with the learned potential PET-MAD and D3(BJ) (148 atoms): 437 s on 16 vCPUs (AMD EPYC).", "rev-vdW-DF2 single point in our DFT code, with a search for lower electronic states, 2 runs (144 to 148 atoms): 174 to 250 s each on 16 vCPUs (AMD EPYC, Intel Xeon).", "RPBE single point in our DFT code, with a search for lower electronic states, 2 runs (144 to 148 atoms): 87 to 168 s each on 16 vCPUs (AMD EPYC, Intel Xeon).", "HSE06-D3(BJ) single point in our DFT code, with a search for lower electronic states (148 atoms): 28 s on one H100.", "rev-vdW-DF2 single point of a molecule in our DFT code, with a search for lower electronic states (4 atoms): 9 s on 8 vCPUs (AMD EPYC).", "RPBE single point of a molecule in our DFT code, with a search for lower electronic states (4 atoms): 6 s on 8 vCPUs (AMD EPYC).", "HSE06-D3(BJ) single point of a molecule in our DFT code, with a search for lower electronic states (4 atoms): 12 s on 8 vCPUs (AMD EPYC).", "HSE06-D3(BJ) single point in our DFT code, with a search for lower electronic states (144 atoms): 24 s on one H200.", "rev-vdW-DF2 single points on 3 structures in our DFT code, with a search for lower electronic states (148 atoms): 335 s on 16 vCPUs (AMD EPYC).", "RPBE single points on 3 structures in our DFT code, with a search for lower electronic states (148 atoms): 315 s on 16 vCPUs (AMD EPYC).", "HSE06-D3(BJ) single points on 3 structures in our DFT code, with a search for lower electronic states (148 atoms): 69 s on one H200.", "r²SCAN+rVV10 force constants by finite differences in our DFT code, 4 runs (144 to 148 atoms): 1,019 to 1,824 s each on 16 vCPUs (AMD EPYC).", "r²SCAN+rVV10 force constants by finite differences in our DFT code (4 atoms): 39 s on 8 vCPUs (AMD EPYC)."]}